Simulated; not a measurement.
{"material": "amorphous Sr₀.₈Al₀.₂O₁.₁ on GaN", "family": "amorphous insulators on GaN and silicon carbide", "design": {"channel": "GaN", "host": "Sr", "guest": "Al", "share": 0.2, "nitrogen": 0}, "what": "one cell of amorphous Sr₀.₈Al₀.₂O₁.₁", "formula": "Al10Sr40O55", "method": "Quenched from the melt with the learned potential PET-MAD, which also gave the vibrations, and relaxed with its cell in r²SCAN (our DFT code). The gap with vibrations is from one snapshot, so its difference from the gap at rest is noisy. A gap is at Γ. It passes over one filled level for every 20 anions, and up to as many empty ones that are spread over fewer than ten atoms. Our DFT code is version 0.2.0, and VASP is version 6.6.1, in our patched build r10. PET-MAD gives forces in two ways, as the gradient of its energy and by a quicker direct prediction, which needn't agree with it. This cell was quenched with the gradient, and the glasses in the method's own check against measurements with the direct forces. The optical permittivity is from r²SCAN in VASP.", "check_against_measurements": {"summary": "Barriers for holes were compared with 18 photoemission values from three groups, mostly of simple oxides on GaN. A change of insulator within one group's values was 0.63 eV off, against 1.03 eV for predicting no change, but among the metal oxides alone it was hardly better than predicting no change. Barriers for electrons failed the same check (1.6 eV off, no better than no change), and oxynitrides, the interface's own dipole and the other properties are unchecked.", "properties": {"barrier for holes": {"bar": "missed, with an error in a change of 0.63 eV, where 0.5 was allowed and predicting no change gives 1.03", "least_change_taken_as_resolved": "0.65 eV"}}, "failed": {"barrier for electrons": "an error in a change of 1.63 eV, against a bar of 0.50 and 1.60 for predicting no change"}}, "known_limit": "Against 12 measured cases on GaN and SiC, ten of this method's conduction edges were within about 0.8 eV, as often high as low. MgO's was about 3 eV too low, and that of an oxide of Al and Ti 1.5 eV too high. So a change in the barrier for electrons between insulators was no better than predicting none.", "caveats": ["By our own rule, a cell is partly crystallised if its cations' strongest Bragg peak is over half a perfect crystal's. Glassy ones have 0.15 to 0.4 of it, and some lie between.", "The hybrid's gaps of these glasses can miss those of real films by about 2 eV either way. Silica's is 9.9 eV against a measured 8.9 (Afanas'ev and Stesmans, 2000), and MgO's barriers on GaN are 2.3 eV for holes and 0.1 for electrons, against a measured 1.2 and 2.8 (Supardan and colleagues, 2019)."], "quench_ps": 13.8, "partly_crystallised": false, "density_g_cm3": 4.094, "optical_permittivity_zz": 3.106, "gap_ev": {"r2scan": 2.984, "hse06": 3.91, "dielectric_dependent_pbe0": 5.245, "dielectric_dependent_pbe0_with_vibrations": 4.935}, "cations": {"Al": {"anions_around": 4.0, "median_bond_angstrom": 1.773}, "Sr": {"anions_around": 5.6, "median_bond_angstrom": 2.535}}, "largest_force_left_ev_angstrom": 0.022, "structure_from_learned_potential": {"lattice_angstrom": [[12.392, 0.0, 0.0], [0.0, 12.392, 0.0], [0.0, 0.0, 12.392]], "sites_fractional": [["O", 0.152, 0.1372, 0.358], ["Al", 0.3656, 0.5358, 0.2972], ["Sr", 0.1751, 0.5887, 0.1036], ["Sr", 0.2295, 0.1967, 0.5477], ["Al", 0.3295, 0.4101, 0.6922], ["Sr", 0.0604, 0.973, 0.4661], ["O", 0.5111, 0.9039, 0.7337], ["O", 0.0797, 0.974, 0.9556], ["O", 0.6092, 0.4984, 0.1263], ["O", 0.4757, 0.483, 0.3744], ["O", 0.0383, 0.8226, 0.5791], ["O", 0.3066, 0.6888, 0.9687], ["Sr", 0.9484, 0.1592, 0.6455], ["Sr", 0.524, 0.0948, 0.4022], ["O", 0.7602, 0.6753, 0.1197], ["Sr", 0.958, 0.8573, 0.0613], ["Al", 0.9308, 0.745, 0.528], ["Sr", 0.2742, 0.2742, 0.244], ["Al", 0.7637, 0.1345, 0.4553], ["Sr", 0.9127, 0.6178, 0.2991], ["O", 0.0062, 0.2455, 0.8504], ["O", 0.1195, 0.0568, 0.6488], ["O", 0.7563, 0.1939, 0.9502], ["O", 0.2717, 0.2846, 0.7287], ["O", 0.5351, 0.2054, 0.0005], ["Al", 0.6871, 0.5773, 0.0397], ["Sr", 0.6923, 0.8323, 0.0079], ["O", 0.9949, 0.4829, 0.1188], ["O", 0.3828, 0.4622, 0.8201], ["Sr", 0.5749, 0.4909, 0.8038], ["O", 0.5848, 0.0946, 0.807], ["O", 0.8054, 0.9756, 0.0956], ["Sr", 0.8253, 0.3538, 0.8655], ["Sr", 0.6918, 0.7003, 0.5107], ["O", 0.8339, 0.7637, 0.6338], ["Sr", 0.9353, 0.6002, 0.9848], ["O", 0.0491, 0.2683, 0.1757], ["Sr", 0.1019, 0.3405, 0.001], ["Sr", 0.2857, 0.0138, 0.3404], ["O", 0.047, 0.3134, 0.5523], ["O", 0.9945, 0.6185, 0.4953], ["Sr", 0.3322, 0.9372, 0.6548], ["O", 0.9838, 0.4278, 0.3365], ["Sr", 0.147, 0.4577, 0.4504], ["Sr", 0.8317, 0.9455, 0.3001], ["O", 0.4431, 0.4088, 0.6027], ["O", 0.1007, 0.5165, 0.9087], ["O", 0.407, 0.1231, 0.2469], ["O", 0.2286, 0.4983, 0.6419], ["Sr", 0.7204, 0.1683, 0.1367], ["Sr", 0.383, 0.2665, 0.8902], ["O", 0.8754, 0.4693, 0.7173], ["O", 0.5981, 0.6376, 0.6827], ["O", 0.0707, 0.7326, 0.1739], ["Sr", 0.6106, 0.6263, 0.2737], ["Sr", 0.6954, 0.9579, 0.681], ["Sr", 0.4774, 0.7399, 0.8171], ["Sr", 0.3705, 0.7773, 0.3205], ["Sr", 0.4379, 0.6187, 0.5534], ["Sr", 0.2694, 0.8737, 0.983], ["O", 0.288, 0.6056, 0.3953], ["O", 0.1838, 0.8358, 0.3738], ["Sr", 0.6081, 0.2483, 0.6235], ["O", 0.4221, 0.6389, 0.214], ["O", 0.6315, 0.3124, 0.8069], ["O", 0.8923, 0.0711, 0.4595], ["O", 0.021, 0.942, 0.2434], ["Sr", 0.4371, 0.5517, 0.0488], ["O", 0.8599, 0.0228, 0.7523], ["O", 0.2503, 0.202, 0.0222], ["Al", 0.4909, 0.9926, 0.8422], ["Sr", 0.8771, 0.4486, 0.5225], ["Sr", 0.9825, 0.231, 0.3745], ["Sr", 0.7856, 0.6394, 0.7711], ["O", 0.5274, 0.7421, 0.4217], ["O", 0.2963, 0.4623, 0.1953], ["O", 0.8711, 0.7744, 0.9013], ["Sr", 0.6817, 0.3713, 0.332], ["O", 0.6677, 0.0817, 0.5452], ["O", 0.3634, 0.047, 0.5077], ["O", 0.5082, 0.9187, 0.9637], ["O", 0.3519, 0.032, 0.8476], ["O", 0.592, 0.6471, 0.9515], ["Sr", 0.8984, 0.0789, 0.9256], ["Al", 0.9563, 0.3771, 0.2039], ["Al", 0.4375, 0.3734, 0.4597], ["Sr", 0.4165, 0.0767, 0.0697], ["O", 0.7844, 0.271, 0.4937], ["O", 0.3044, 0.3403, 0.427], ["O", 0.2375, 0.9092, 0.1695], ["O", 0.769, 0.5185, 0.9398], ["O", 0.5391, 0.279, 0.4447], ["O", 0.7123, 0.1089, 0.3245], ["Sr", 0.1687, 0.1157, 0.831], ["Al", 0.1266, 0.8451, 0.2428], ["O", 0.8591, 0.7828, 0.4091], ["O", 0.8289, 0.314, 0.2104], ["Al", 0.6284, 0.1988, 0.894], ["Sr", 0.2386, 0.6089, 0.8101], ["Sr", 0.0661, 0.4056, 0.7296], ["Sr", 0.111, 0.0857, 0.1396], ["Sr", 0.1768, 0.7032, 0.529], ["Sr", 0.9718, 0.8722, 0.7532], ["O", 0.3181, 0.7382, 0.6732], ["O", 0.7452, 0.545, 0.3975]]}, "structure_after_r2scan": {"lattice_angstrom": [[12.215, -0.004, -0.025], [-0.004, 12.7, 0.248], [-0.025, 0.248, 12.176]], "sites_fractional": [["O", 0.1579, 0.1337, 0.3616], ["Al", 0.3685, 0.5357, 0.2879], ["Sr", 0.1833, 0.599, 0.1418], ["Sr", 0.238, 0.1941, 0.5499], ["Al", 0.3374, 0.4167, 0.6919], ["Sr", 0.0613, 0.973, 0.4714], ["O", 0.5085, 0.8956, 0.747], ["O", 0.0765, 0.973, 0.9591], ["O", 0.6147, 0.4993, 0.1282], ["O", 0.4748, 0.4972, 0.3783], ["O", 0.0371, 0.8179, 0.5829], ["O", 0.2775, 0.6741, 0.9731], ["Sr", 0.9496, 0.1545, 0.6437], ["Sr", 0.5261, 0.1153, 0.4141], ["O", 0.7592, 0.6779, 0.1228], ["Sr", 0.9516, 0.8604, 0.0664], ["Al", 0.9262, 0.7447, 0.5342], ["Sr", 0.2813, 0.2715, 0.2458], ["Al", 0.77, 0.1411, 0.4499], ["Sr", 0.9096, 0.6278, 0.3016], ["O", 0.0139, 0.2404, 0.85], ["O", 0.125, 0.0542, 0.6532], ["O", 0.7592, 0.211, 0.9371], ["O", 0.2724, 0.2948, 0.7272], ["O", 0.5434, 0.1882, 0.0154], ["Al", 0.6938, 0.5803, 0.0395], ["Sr", 0.6833, 0.8375, 0.0093], ["O", 0.0201, 0.4877, 0.11], ["O", 0.3821, 0.4674, 0.8224], ["Sr", 0.5867, 0.4674, 0.7772], ["O", 0.6141, 0.0491, 0.855], ["O", 0.8003, 0.9795, 0.0954], ["Sr", 0.8483, 0.3654, 0.8723], ["Sr", 0.6876, 0.6979, 0.5097], ["O", 0.8274, 0.7592, 0.6394], ["Sr", 0.9484, 0.6086, 0.981], ["O", 0.0637, 0.2795, 0.1786], ["Sr", 0.1171, 0.3486, 0.9988], ["Sr", 0.2923, 0.0088, 0.3524], ["O", 0.0506, 0.3104, 0.5485], ["O", 0.9855, 0.6188, 0.5047], ["Sr", 0.3264, 0.9369, 0.6645], ["O", 0.9848, 0.437, 0.3317], ["Sr", 0.1512, 0.4557, 0.4458], ["Sr", 0.8293, 0.9511, 0.3026], ["O", 0.4544, 0.4183, 0.6043], ["O", 0.0596, 0.5022, 0.8641], ["O", 0.4065, 0.1219, 0.2551], ["O", 0.2367, 0.5023, 0.6319], ["Sr", 0.7198, 0.1756, 0.1328], ["Sr", 0.394, 0.2598, 0.8859], ["O", 0.7708, 0.4255, 0.6976], ["O", 0.5837, 0.6389, 0.6783], ["O", 0.0679, 0.7425, 0.1835], ["Sr", 0.6083, 0.6323, 0.2686], ["Sr", 0.6911, 0.9665, 0.6868], ["Sr", 0.4683, 0.725, 0.81], ["Sr", 0.3663, 0.7766, 0.3023], ["Sr", 0.4305, 0.6202, 0.5487], ["Sr", 0.2709, 0.8611, 0.9896], ["O", 0.2693, 0.6035, 0.3658], ["O", 0.1864, 0.8382, 0.3806], ["Sr", 0.6479, 0.2829, 0.6136], ["O", 0.4186, 0.6394, 0.1988], ["O", 0.5733, 0.2743, 0.8004], ["O", 0.8971, 0.0741, 0.4577], ["O", 0.0212, 0.9477, 0.2474], ["Sr", 0.4382, 0.5436, 0.0373], ["O", 0.8643, 0.0198, 0.75], ["O", 0.2508, 0.1969, 0.0249], ["Al", 0.4914, 0.9745, 0.8607], ["Sr", 0.8722, 0.4495, 0.5203], ["Sr", 0.9874, 0.2368, 0.3728], ["Sr", 0.759, 0.6543, 0.7867], ["O", 0.5205, 0.7421, 0.413], ["O", 0.3115, 0.4544, 0.1871], ["O", 0.8641, 0.7804, 0.9051], ["Sr", 0.6899, 0.3841, 0.3098], ["O", 0.6785, 0.1042, 0.5554], ["O", 0.3683, 0.0509, 0.5191], ["O", 0.482, 0.8953, 0.9842], ["O", 0.3591, 0.0344, 0.8537], ["O", 0.6011, 0.6483, 0.9435], ["Sr", 0.889, 0.079, 0.9241], ["Al", 0.9679, 0.3868, 0.1979], ["Al", 0.4453, 0.3825, 0.4612], ["Sr", 0.4105, 0.0688, 0.0778], ["O", 0.8015, 0.2751, 0.469], ["O", 0.3121, 0.3419, 0.4301], ["O", 0.2425, 0.9099, 0.1746], ["O", 0.783, 0.5245, 0.9442], ["O", 0.5514, 0.2966, 0.4388], ["O", 0.7108, 0.1093, 0.3234], ["Sr", 0.1698, 0.1092, 0.8429], ["Al", 0.1255, 0.8521, 0.2486], ["O", 0.8557, 0.7852, 0.4108], ["O", 0.8393, 0.3238, 0.1921], ["Al", 0.6259, 0.1812, 0.8972], ["Sr", 0.2206, 0.604, 0.8044], ["Sr", 0.0904, 0.3792, 0.721], ["Sr", 0.1119, 0.0924, 0.1446], ["Sr", 0.172, 0.7, 0.525], ["Sr", 0.9719, 0.8709, 0.7577], ["O", 0.3092, 0.7371, 0.6737], ["O", 0.7448, 0.5492, 0.3933]]}, "run_times": ["r²SCAN and HSE06 on the channel's crystal in our DFT code (4 atoms): 11 s on 16 vCPUs (Intel Xeon).", "melt and quench of the insulator on the channel with PET-MAD, 10 runs (282 atoms): 695 to 1,873 s each on 16 vCPUs (AMD EPYC, Intel Xeon).", "r²SCAN relaxation of the stack in our DFT code, 10 runs (372 atoms): 544 to 1,100 s each on 16 vCPUs (AMD EPYC, Intel Xeon).", "melt, quench and vibrations of the glass with PET-MAD, on its energy's gradient, 6 runs (105 atoms): 1,636 to 2,085 s each on 4 vCPUs (Intel Xeon).", "r²SCAN relaxation of the glass in our DFT code, 6 runs (105 atoms): 107 to 632 s each on 16 vCPUs (AMD EPYC, Intel Xeon).", "levels of the glass in our DFT code, once with HSE06 and twice with dielectric-dependent PBE0, 6 runs (105 atoms): 233 to 702 s each on 16 vCPUs (AMD EPYC, Intel Xeon)."]}